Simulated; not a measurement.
{"material": "amorphous Sb₂₈Ge₁₃Ga₆Te₅₃", "nominal_atomic_percent": {"Ga": 6.0, "Ge": 13.0, "Sb": 28.0, "Te": 53.0}, "how_its_cells_were_made": "A learned potential (a NEP) cooled 6 melts of about 100 atoms (starting temperature 1200 K) at 0.7 to 2.1 K/ps, under 0.3 GPa, and another, PET-MAD, annealed them. VASP, in r²SCAN+rVV10 without spin, then relaxed each glass's atoms and volume at 0 K. The melts were cooled under a load, which was chosen to bring six trial glasses near their measured densities. So fast a quench leaves more disorder than a real glass has, and the composition may really crystallise or unmix.", "cell": "Number 5 of 6. One cell's values scatter about the glass's.", "atoms_in_the_cell": {"Ga": 6, "Ge": 13, "Sb": 28, "Te": 53}, "structure": {"method": "A learned potential's quench, last relaxed in r²SCAN+rVV10 by our DFT code.", "cubic_cell_side_angstrom": 14.973, "positions_angstrom": {"Ga": [[11.9, 3.59, 7.08], [1.36, 10.67, 13.1], [5.36, 7.66, 5.17], [6.22, 4.02, 13.22], [7.75, 9.87, 6.03], [13.69, 7.66, 4.72]], "Ge": [[9.4, 2.54, 10.03], [4.46, 6.24, 10.27], [14.24, 8.11, 14.72], [12.84, 14.97, 5.08], [14.4, 4.96, 2.28], [6.96, 5.16, 2.17], [3.51, 4.28, 7.53], [0.31, 6.59, 9.4], [9.8, 6.32, 12.05], [9.52, 13.3, 4.12], [6.03, 12.1, 14.79], [9.43, 9.1, 9.59], [1.86, 8.65, 9.78]], "Sb": [[12.37, 0.95, 0.56], [11.65, 5.4, 10.19], [2.7, 1.82, 5.08], [1.84, 8.06, 2.45], [5.85, 14.03, 10.12], [14.03, 13.62, 12.4], [3.17, 11.15, 7.43], [7.91, 9.09, 1.91], [6.33, 0.67, 3.15], [0.77, 11.01, 9.19], [4.34, 1.04, 8.67], [2.76, 2.97, 1.65], [9.56, 13.07, 0.41], [4.39, 8.69, 8.81], [1.7, 10.18, 5.11], [11.9, 2.61, 11.09], [11.01, 11.58, 7.29], [0.36, 2.04, 8.45], [6.76, 1.41, 7.11], [11.7, 5.26, 2.04], [9.14, 1.54, 3.45], [0.5, 3.6, 12.84], [12.87, 9.98, 10.54], [2.37, 1.73, 14.05], [3.27, 14.31, 6.59], [6.19, 0.21, 12.74], [7.01, 8.52, 12.51], [14.77, 12.05, 1.56]], "Te": [[9.4, 4.04, 7.84], [12.94, 3.48, 14.12], [11.45, 8.5, 8.12], [10.13, 10.23, 0.59], [14.23, 9.58, 6.39], [4.87, 6.62, 2.79], [0.63, 1.28, 11.16], [13.76, 6.63, 11.58], [8.68, 3.71, 12.35], [12.57, 1.44, 8.52], [8.56, 4.27, 4.05], [5.33, 2.93, 5.01], [5.35, 10.32, 4.98], [5.82, 4.39, 8.93], [2.05, 12.45, 11.28], [2.27, 10.94, 0.6], [11.41, 14.55, 13.23], [0.06, 2.47, 2.52], [8.28, 11.2, 8.4], [4.11, 13.74, 14.12], [8.5, 0.04, 9.66], [7.71, 7.27, 6.18], [5.33, 10.34, 11.22], [7.89, 7.06, 10.04], [0.79, 6.04, 4.31], [7.13, 12.77, 2.12], [2.01, 8.27, 12.36], [5.57, 9.54, 0.21], [2.97, 0.32, 2.69], [2.21, 4.74, 9.98], [10.37, 9.56, 11.95], [8.43, 6.59, 0.56], [10.45, 14.38, 6.44], [0.25, 14.48, 14.9], [9.82, 10.61, 4.59], [1.01, 6.01, 0.39], [12.12, 12.62, 9.83], [13.68, 10.91, 13.39], [0.6, 14.33, 7.61], [14.12, 9.06, 2.36], [9.52, 1.73, 0.69], [11.96, 13.59, 2.82], [0.99, 12.71, 4.1], [11.8, 7.07, 14.82], [4.41, 2.5, 12.08], [5.1, 6.37, 12.97], [13.98, 5.32, 7.34], [6.48, 14.03, 5.53], [5.99, 3.18, 0.74], [3.25, 6.91, 6.65], [7.92, 12.53, 13.03], [11.32, 6.72, 4.42], [12.17, 2.68, 4.63]]}}, "density": {"method": "The volume that VASP's r²SCAN+rVV10 gave after the learned potential's quench.", "known_error": "It was about 4% under the measured density in 32 chalcogenide glasses and films.", "g_per_cm3": 5.71}, "thermal_conductivity": {"method": "Calculated by the harmonic theory of Allen and Feldman, in r²SCAN+rVV10 without spin, by our plane-wave PAW DFT code. That relaxed the cell's atoms again at its volume, to 0.003 eV/Å, and found its force constants by perturbation theory, at 420 eV and Γ. They were interpolated to 4×4×4 wavevectors. The long-ranged forces of the Born charges are left out in this cell, where the filled and empty levels at that k-point, which may be a defect's, lie within 0.5 eV, and the levels there are smeared by 0.05 eV. A mode's diffusivity sums its couplings to the others by the heat flux, and we gave that sum's delta function a Gaussian's standard deviation of 0.29 meV, which is four spacings of the lower half of the modes. The modes have Bose–Einstein statistics, and the structure is frozen at every temperature. Anharmonicity, the long free paths of sound waves, any electrons' heat and a film's interfaces are left out.", "known_error": "It usually reads low, and it failed its check on changes. For about 35 chalcogenide glasses and films at room temperature, it gave a median of about 0.75 of the measured value, and 0.6 to 1.15 for eight in ten. Most bulk selenides read about 0.7, as did Ge₂Sb₂Te₅, the best-measured film, while one laboratory's films and two Te-rich glasses mostly read high. It followed the changes among bulk Ge–Ga–Se glasses, but among like tellurides it did worse than assuming none. Other temperatures are unchecked, and many such glasses soften or crystallise below 600 K.", "at_300_k_w_per_m_k": 0.156, "along_x_y_and_z_at_300_k_w_per_m_k": [0.16, 0.148, 0.16], "by_temperature_w_per_m_k": {"100 K": 0.147, "150 K": 0.152, "200 K": 0.154, "250 K": 0.155, "300 K": 0.156, "400 K": 0.157, "500 K": 0.157, "600 K": 0.157}}, "notes_on_the_results": {"remarks": ["1 of the 6 melts showed Bragg peaks at first, and ended amorphous only when cooled again, faster."]}, "run_times": ["r²SCAN+rVV10 relaxation, perturbation theory and Allen–Feldman sums in our DFT code (100 atoms): 4,360 s on 16 vCPUs (AMD EPYC)."]}